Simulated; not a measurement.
{"material": "V₅Si₃ on InGaAs₂(001)", "family": "metallic compounds on III–V and II–VI semiconductors", "design": {"semiconductor": "InGaAs2", "face": "(001)", "contact": "V5Si3"}, "name": "V₅Si₃ on InGaAs₂(001)", "semiconductor": "InGaAs2", "semiconductor_face": "(001)", "contact": "V5Si3", "contact_structure": "relaxed from COD 1539602", "contact_space_group": "I4/mcm", "spin": "none, so any magnetic order is left out", "terminating_element": null, "segregated_element": null, "method": "Periodic cells of alternating semiconductor and contact, each with two interfaces and its own orientation of the contact, which takes the strain. The learned potential PET-MAD chose each cell's endings and arrangement. Our DFT code then relaxed all but the semiconductor's middle in r²SCAN (with that build's own PAW datasets, at 480 eV). That build's own runs of the bulk crystals set its energies and levels against tables of the crystals' lattices, energies of formation and HSE06 band edges. Those tables and the comparison with measurements were made beforehand, with older builds of our DFT code. A barrier joins r²SCAN's Fermi level to the bulk's HSE06 band edges through the electrostatic potential in that middle, with spin–orbit coupling in the valence edge. It and the interface energy are means of the cell's two interfaces. The interface energy is against the bulk semiconductor and the strained contact, whose strain energy is the learned potential's, at the chemical potentials given, which are in the middle of any range that is left free, and against the pure element for any added atoms. That with no reservoir has each cell at the potentials that favour it least, of those that the two crystals allow with the difference between the two mixed elements held as given. A relaxation has settled once its forces are under 0.12 eV/Å and the next step promises under 0.03 eV, or once they are under 0.35 eV/Å and two steps have gained under 0.03 eV.", "check_against_measurements": {"summary": "This method failed its comparison with measurements on such contacts. Against 47 published barriers of cleanly laid contacts on III–V crystals, nearly all pure metals and two on an antimony-covered face, it was 0.30 eV off (root mean square), and 0.19 eV too low on average. The difference between two contacts on one crystal was 0.22 eV off, which is worse than the 0.17 eV of predicting none, though the difference between two semiconductors under one metal did beat that. These compounds, the ordered alloys and interface energies are unchecked. So these values are this method's, and aren't known to be a real contact's.", "properties": {}}, "notes": ["with one cell, the barrier is that of the arrangement found, and another search could give a different one", "arsenic's chemical potential is against its layers as r²SCAN relaxed them, which lie much further apart than in grey arsenic", "every interface is clean and at 0 K; the search lets the outer 3 to 4 Å of each crystal mix, which for a reactive metal can take up most or all of the contact, as that may be only 11 Å thick", "the search is short and can miss the lowest arrangement, and the barriers have no image lowering or band bending", "the k-mesh is shifted to leave out the zone's centre, so states at a band's very edge aren't sampled; a negative barrier means that the Fermi level lies in the band, and its size is rough", "VASP supplied the band edges' small steps from the k-mesh to the true extrema, and the spin–orbit shift", "the two mixed elements' chemical potentials differ as the energies of formation of InAs and GaAs do, or as nearly as the contact allows", "InGaAs₂ is an ordered crystal, which stands for the alloy with equal parts"], "caution": "Some of these results are doubtful; see the notes after them.", "electron_barrier_eV": -0.03, "hole_barrier_eV": 0.55, "hse06_band_gap_eV": 0.52, "interface_energy_J_per_m2": 1.25, "interface_energy_with_no_reservoir_J_per_m2": 1.76, "values_are": "means over the cells", "cells_without_a_result": 0, "barrier_standard_error_eV": 0.14, "barrier_standard_error_is": "from the 0.14 eV by which such a contact's cells usually scatter", "chemical_potentials_against_the_elements_eV": {"In": -0.36, "Ga": -0.49, "As": -0.36, "V": -0.5, "Si": -0.83}, "cells": [{"contact_face": "(100)", "contact_strains_percent": [-0.7, -1.1], "area_angstrom2": 86.3, "formula": "As45Ga20In20Si40V74", "electron_barrier_eV": -0.03, "hole_barrier_eV": 0.55, "interface_energy_J_per_m2": 1.25, "rough_electron_barriers_at_the_semiconductors_upper_and_lower_faces_from_the_field_in_its_middle_eV": [-0.13, 0.07], "k_mesh": [4, 4, 1], "largest_force_eV_per_angstrom": 0.066, "relaxation_settled": true, "thickest_mixed_layer_angstrom": 0.8, "contact_atoms": 114, "contact_atoms_over_3.6_angstrom_from_the_semiconductors": 80, "structure_from_the_learned_potential": {"lattice_angstrom": [[4.154, 8.308, 0.0], [-8.308, 4.154, 0.0], [-0.594, -2.702, 41.54]], "species": ["V", "V", "V", "V", "Si", "Si", "Si", "Si", "V", "V", "V", "V", "V", "V", "V", "V", "Si", "Si", "Si", "Si", "V", "V", "V", "V", "As", "As", "As", "As", "V", "As", "In", "In", "In", "In", "In", "As", "As", "As", "As", "As", "Ga", "Ga", "Ga", "Ga", "Ga", "As", "As", "As", "As", "As", "In", "In", "In", "In", "In", "As", "As", "As", "As", "As", "Ga", "Ga", "Ga", "Ga", "Ga", "As", "As", "As", "As", "As", "In", "In", "In", "In", "In", "As", "As", "As", "As", "As", "Ga", "Ga", "Ga", "Ga", "Ga", "As", "As", "As", "As", "As", "In", "In", "In", "In", "In", "As", "As", "As", "As", "As", "Ga", "Ga", "Ga", "Ga", "As", "Ga", "V", "As", "As", "As", "As", "V", "V", "V", "V", "Si", "Si", "Si", "Si", "V", "V", "V", "V", "V", "V", "V", "V", "Si", "Si", "Si", "Si", "V", "V", "V", "V", "V", "V", "V", "V", "Si", "Si", "Si", "Si", "V", "V", "V", "V", "V", "V", "Si", "Si", "Si", "Si", "V", "V", "V", "V", "V", "V", "Si", "Si", "Si", "Si", "V", "V", "V", "V", "V", "V", "V", "V", "Si", "Si", "Si", "Si", "V", "V", "V", "V", "V", "V", "Si", "Si", "Si", "Si", "V", "V", "V", "V", "V", "V", "Si", "Si", "Si", "Si", "V", "V", "V", "V"], "cartesian_positions_angstrom": [[-5.032, 9.852, -15.822], [-0.885, 7.791, -15.828], [-2.365, 10.026, -15.81], [1.77, 7.957, -15.8], [-1.979, 5.638, -15.38], [-1.267, 1.787, -15.337], [-5.445, 3.875, -15.33], [-6.154, 7.72, -15.27], [-3.591, 7.627, -14.573], [0.557, 5.548, -14.511], [0.336, 10.174, -14.503], [-7.98, 3.966, -14.474], [-1.64, 3.722, -13.876], [-3.713, 4.784, -13.848], [-5.801, 5.774, -13.787], [0.418, 2.681, -13.758], [2.516, 6.781, -13.692], [-1.619, 8.893, -13.635], [-3.718, 9.888, -13.616], [0.435, 7.856, -13.583], [-1.584, 6.466, -13.11], [-1.677, 0.944, -13.062], [-5.884, 3.001, -13.056], [-5.724, 8.565, -12.909], [-3.997, 6.732, -12.345], [-0.005, 4.663, -12.269], [-3.401, 2.916, -12.273], [-7.49, 4.904, -12.134], [-4.44, 11.127, -11.628], [1.685, 8.028, -11.116], [-1.876, 10.308, -10.502], [-1.809, 6.593, -10.332], [1.925, 5.485, -10.193], [-6.116, 6.717, -10.36], [-2.154, 2.07, -9.95], [-4.1, 10.44, -8.916], [-4.035, 6.191, -8.777], [0.094, 2.17, -8.679], [-0.145, 10.374, -8.526], [0.026, 6.145, -8.499], [-4.209, 4.214, -7.265], [-4.118, 8.29, -7.418], [0.018, 0.008, -7.397], [-0.027, 4.114, -7.158], [0.041, 8.274, -7.205], [-6.279, 4.166, -5.933], [2.137, 4.159, -5.943], [2.144, 8.312, -5.935], [-2.132, 4.142, -5.893], [-2.093, 8.304, -5.942], [-2.077, 10.385, -4.323], [-6.231, 6.231, -4.323], [2.077, 6.231, -4.323], [-2.077, 2.077, -4.323], [-2.077, 6.231, -4.323], [-4.154, 2.077, -2.726], [-4.154, 6.231, -2.726], [-4.154, 10.385, -2.726], [-0.0, 2.077, -2.726], [-0.0, 6.231, -2.726], [-4.154, 4.154, -1.363], [-4.154, 8.308, -1.363], [0.0, 0.0, -1.363], [-0.0, 4.154, -1.363], [-0.0, 8.308, -1.363], [-6.231, 4.154, 0.0], [2.077, 4.154, 0.0], [2.077, 8.308, 0.0], [-2.077, 4.154, 0.0], [-2.077, 8.308, 0.0], [-2.077, 10.385, 1.597], [-6.231, 6.231, 1.597], [2.077, 6.231, 1.597], [-2.077, 2.077, 1.597], [-2.077, 6.231, 1.597], [-4.154, 2.077, 3.195], [-4.154, 6.231, 3.195], [-4.154, 10.385, 3.195], [-0.0, 2.077, 3.195], [-0.0, 6.231, 3.195], [-4.154, 4.154, 4.557], [-4.154, 8.308, 4.557], [0.0, 0.0, 4.557], [-0.0, 4.154, 4.557], [-0.0, 8.308, 4.557], [-6.243, 4.133, 5.979], [2.081, 4.158, 5.912], [2.093, 8.361, 5.975], [-2.088, 4.218, 5.885], [-2.073, 8.24, 5.916], [-2.009, 2.218, 7.508], [-2.084, 10.283, 7.514], [2.058, 6.242, 7.511], [-6.218, 6.256, 7.53], [-2.191, 6.209, 7.59], [-4.176, 9.822, 9.074], [-0.028, 6.319, 9.113], [0.036, 2.415, 9.153], [-4.102, 2.074, 9.17], [-4.265, 5.885, 9.227], [0.41, 8.254, 10.489], [-5.156, 3.86, 10.63], [0.149, 4.415, 10.67], [-4.409, 7.855, 10.672], [-3.53, 11.394, 10.789], [-0.932, 0.837, 10.788], [-3.026, 2.141, 11.585], [-2.005, 4.33, 12.059], [1.679, 6.209, 12.131], [-2.383, 8.142, 12.131], [-6.111, 6.191, 12.15], [-4.178, 10.034, 12.902], [-0.273, 2.423, 12.93], [-0.024, 7.963, 13.005], [-4.385, 4.448, 13.014], [4.021, 8.31, 13.579], [-2.228, 11.412, 13.599], [1.93, 9.303, 13.606], [-0.183, 10.338, 13.608], [1.94, 4.133, 13.605], [-0.122, 5.157, 13.614], [-4.296, 7.241, 13.64], [-2.23, 6.196, 13.716], [-2.332, 3.359, 14.4], [-2.14, 9.06, 14.429], [2.094, 6.971, 14.444], [-6.511, 5.438, 14.468], [-4.647, 9.141, 15.188], [0.211, 3.278, 15.191], [-0.474, 7.053, 15.228], [-3.964, 5.353, 15.243], [-0.877, 1.116, 15.752], [0.585, 9.231, 15.752], [-3.571, 11.316, 15.759], [-5.034, 3.186, 15.759], [-5.655, 7.147, 16.248], [-1.492, 5.058, 16.253], [1.22, 5.268, 16.243], [-2.948, 7.356, 16.258], [2.275, 7.442, 16.825], [-1.866, 9.511, 16.822], [-6.725, 4.98, 16.841], [-2.583, 2.91, 16.813], [-4.406, 9.634, 17.652], [-0.251, 7.558, 17.666], [-0.039, 2.781, 17.65], [-4.197, 4.857, 17.672], [4.005, 8.281, 18.384], [-0.145, 10.361, 18.378], [1.932, 4.13, 18.362], [-2.222, 6.207, 18.362], [-0.143, 5.17, 18.358], [-4.3, 7.249, 18.363], [1.933, 9.329, 18.379], [-2.224, 11.395, 18.388], [1.828, 6.516, 19.074], [-2.325, 8.594, 19.073], [-2.114, 3.819, 19.067], [-6.268, 5.902, 19.085], [-0.49, 1.882, 19.935], [-4.644, 3.954, 19.938], [0.203, 8.462, 19.936], [-3.956, 10.533, 19.939], [0.587, 4.033, 20.473], [-3.572, 6.112, 20.474], [-0.873, 6.308, 20.471], [-5.031, 8.381, 20.477], [2.662, 8.187, 20.966], [-1.494, 10.265, 20.966], [-2.949, 2.154, 20.965], [-7.108, 4.229, 20.973], [-1.872, 4.309, 21.496], [-6.031, 6.384, 21.52], [1.584, 6.03, 21.508], [-2.575, 8.113, 21.505], [-0.246, 2.364, 22.375], [-4.407, 4.441, 22.366], [-0.045, 7.972, 22.372], [-4.201, 10.049, 22.382], [-0.145, 5.166, 23.069], [-4.298, 7.255, 23.073], [1.93, 9.322, 23.072], [-2.226, 11.399, 23.078], [-0.148, 10.363, 23.073], [4.008, 8.285, 23.082], [-2.216, 6.212, 23.058], [1.933, 4.132, 23.081], [-2.322, 3.406, 23.751], [-6.475, 5.474, 23.802], [-2.121, 9.01, 23.776], [2.031, 6.931, 23.776], [-0.503, 7.061, 24.63], [-4.655, 9.142, 24.649], [-3.925, 5.353, 24.604], [0.205, 3.278, 24.635], [0.579, 9.214, 25.172], [-3.569, 11.3, 25.199], [-5.044, 3.204, 25.182], [-0.873, 1.112, 25.186]]}, "structure_relaxed_in_r2scan": {"lattice_angstrom": [[4.154, 8.308, 0.0], [-8.308, 4.154, 0.0], [-0.623, -2.666, 41.484]], "species": ["V", "V", "V", "V", "Si", "Si", "Si", "Si", "V", "V", "V", "V", "V", "V", "V", "V", "Si", "Si", "Si", "Si", "V", "V", "V", "V", "As", "As", "As", "As", "V", "As", "In", "In", "In", "In", "In", "As", "As", "As", "As", "As", "Ga", "Ga", "Ga", "Ga", "Ga", "As", "As", "As", "As", "As", "In", "In", "In", "In", "In", "As", "As", "As", "As", "As", "Ga", "Ga", "Ga", "Ga", "Ga", "As", "As", "As", "As", "As", "In", "In", "In", "In", "In", "As", "As", "As", "As", "As", "Ga", "Ga", "Ga", "Ga", "Ga", "As", "As", "As", "As", "As", "In", "In", "In", "In", "In", "As", "As", "As", "As", "As", "Ga", "Ga", "Ga", "Ga", "As", "Ga", "V", "As", "As", "As", "As", "V", "V", "V", "V", "Si", "Si", "Si", "Si", "V", "V", "V", "V", "V", "V", "V", "V", "Si", "Si", "Si", "Si", "V", "V", "V", "V", "V", "V", "V", "V", "Si", "Si", "Si", "Si", "V", "V", "V", "V", "V", "V", "Si", "Si", "Si", "Si", "V", "V", "V", "V", "V", "V", "Si", "Si", "Si", "Si", "V", "V", "V", "V", "V", "V", "V", "V", "Si", "Si", "Si", "Si", "V", "V", "V", "V", "V", "V", "Si", "Si", "Si", "Si", "V", "V", "V", "V", "V", "V", "Si", "Si", "Si", "Si", "V", "V", "V", "V"], "cartesian_positions_angstrom": [[-4.99, 9.833, -15.759], [-0.859, 7.773, -15.801], [-2.341, 9.988, -15.773], [1.8, 7.93, -15.766], [-1.936, 5.613, -15.372], [-1.234, 1.761, -15.319], [-5.424, 3.834, -15.311], [-6.106, 7.692, -15.228], [-3.541, 7.598, -14.515], [0.6, 5.512, -14.469], [0.361, 10.135, -14.467], [-7.951, 3.934, -14.457], [-1.608, 3.696, -13.864], [-3.674, 4.738, -13.864], [-5.768, 5.73, -13.78], [0.45, 2.643, -13.734], [2.556, 6.761, -13.641], [-1.584, 8.869, -13.583], [-3.685, 9.868, -13.553], [0.462, 7.828, -13.533], [-1.553, 6.415, -13.129], [-1.656, 0.907, -13.074], [-5.847, 3.002, -13.031], [-5.696, 8.546, -12.86], [-3.932, 6.673, -12.307], [-0.002, 4.661, -12.227], [-3.402, 2.901, -12.249], [-7.455, 4.859, -12.122], [-4.394, 11.092, -11.554], [1.699, 8.051, -11.08], [-1.928, 9.875, -10.559], [-1.93, 6.946, -10.185], [1.908, 5.5, -10.187], [-6.143, 6.723, -10.401], [-2.175, 2.115, -9.925], [-4.101, 10.455, -8.901], [-4.11, 6.224, -8.732], [0.09, 2.187, -8.67], [-0.204, 10.401, -8.542], [-0.011, 6.16, -8.519], [-4.228, 4.21, -7.272], [-4.166, 8.33, -7.405], [-0.001, 0.013, -7.409], [-0.056, 4.143, -7.163], [0.04, 8.305, -7.227], [-6.294, 4.17, -5.927], [2.099, 4.166, -5.925], [2.131, 8.316, -5.93], [-2.153, 4.146, -5.889], [-2.105, 8.308, -5.944], [-2.077, 10.385, -4.323], [-6.231, 6.231, -4.323], [2.077, 6.231, -4.323], [-2.077, 2.077, -4.323], [-2.077, 6.231, -4.323], [-4.154, 2.077, -2.726], [-4.154, 6.231, -2.726], [-4.154, 10.385, -2.726], [0.0, 2.077, -2.726], [0.0, 6.231, -2.726], [-4.154, 4.154, -1.363], [-4.154, 8.308, -1.363], [0.0, 0.0, -1.363], [0.0, 4.154, -1.363], [0.0, 8.308, -1.363], [-6.231, 4.154, 0.0], [2.077, 4.154, 0.0], [2.077, 8.308, 0.0], [-2.077, 4.154, 0.0], [-2.077, 8.308, 0.0], [-2.077, 10.385, 1.597], [-6.231, 6.231, 1.597], [2.077, 6.231, 1.597], [-2.077, 2.077, 1.597], [-2.077, 6.231, 1.597], [-4.154, 2.077, 3.195], [-4.154, 6.231, 3.195], [-4.154, 10.385, 3.195], [0.0, 2.077, 3.195], [0.0, 6.231, 3.195], [-4.154, 4.154, 4.557], [-4.154, 8.308, 4.557], [0.0, 0.0, 4.557], [0.0, 4.154, 4.557], [0.0, 8.308, 4.557], [-6.247, 4.115, 5.974], [2.081, 4.141, 5.907], [2.096, 8.357, 5.964], [-2.087, 4.23, 5.874], [-2.075, 8.23, 5.907], [-2.019, 2.224, 7.494], [-2.085, 10.258, 7.525], [2.063, 6.227, 7.502], [-6.215, 6.236, 7.544], [-2.196, 6.206, 7.604], [-4.19, 9.788, 9.076], [-0.017, 6.33, 9.104], [0.026, 2.44, 9.129], [-4.098, 2.07, 9.131], [-4.261, 5.851, 9.243], [0.47, 8.263, 10.483], [-5.163, 3.8, 10.638], [0.148, 4.425, 10.688], [-4.407, 7.81, 10.732], [-3.558, 11.371, 10.788], [-0.907, 0.87, 10.791], [-3.041, 2.158, 11.562], [-1.992, 4.346, 12.06], [1.662, 6.205, 12.122], [-2.379, 8.142, 12.132], [-6.138, 6.174, 12.15], [-4.181, 10.042, 12.92], [-0.26, 2.426, 12.96], [-0.009, 7.968, 13.004], [-4.39, 4.47, 13.016], [4.022, 8.324, 13.579], [-2.224, 11.435, 13.592], [1.931, 9.325, 13.585], [-0.183, 10.344, 13.584], [1.924, 4.133, 13.632], [-0.141, 5.186, 13.664], [-4.31, 7.242, 13.666], [-2.228, 6.211, 13.75], [-2.345, 3.364, 14.389], [-2.15, 9.083, 14.415], [2.094, 6.999, 14.422], [-6.521, 5.45, 14.469], [-4.657, 9.156, 15.196], [0.196, 3.289, 15.209], [-0.48, 7.095, 15.242], [-3.97, 5.349, 15.249], [-0.893, 1.126, 15.747], [0.594, 9.26, 15.722], [-3.566, 11.32, 15.754], [-5.023, 3.179, 15.752], [-5.66, 7.157, 16.228], [-1.484, 5.083, 16.228], [1.212, 5.277, 16.228], [-2.961, 7.359, 16.231], [2.27, 7.447, 16.814], [-1.86, 9.502, 16.811], [-6.721, 4.987, 16.838], [-2.579, 2.928, 16.808], [-4.405, 9.646, 17.651], [-0.252, 7.556, 17.672], [-0.038, 2.789, 17.654], [-4.195, 4.868, 17.669], [4.004, 8.288, 18.366], [-0.147, 10.37, 18.364], [1.932, 4.142, 18.347], [-2.223, 6.217, 18.347], [-0.145, 5.176, 18.345], [-4.301, 7.258, 18.348], [1.932, 9.335, 18.363], [-2.224, 11.399, 18.367], [1.823, 6.524, 19.064], [-2.329, 8.601, 19.064], [-2.116, 3.832, 19.059], [-6.271, 5.914, 19.077], [-0.495, 1.889, 19.925], [-4.647, 3.963, 19.926], [0.202, 8.468, 19.924], [-3.957, 10.539, 19.926], [0.589, 4.045, 20.456], [-3.569, 6.125, 20.459], [-0.877, 6.308, 20.455], [-5.038, 8.378, 20.46], [2.668, 8.197, 20.954], [-1.493, 10.277, 20.954], [-2.954, 2.154, 20.952], [-7.111, 4.229, 20.961], [-1.871, 4.316, 21.484], [-6.031, 6.388, 21.51], [1.583, 6.035, 21.492], [-2.572, 8.116, 21.491], [-0.246, 2.368, 22.362], [-4.409, 4.446, 22.352], [-0.042, 7.982, 22.351], [-4.197, 10.056, 22.361], [-0.145, 5.173, 23.06], [-4.299, 7.257, 23.063], [1.931, 9.324, 23.057], [-2.226, 11.405, 23.065], [-0.146, 10.368, 23.058], [4.007, 8.287, 23.068], [-2.22, 6.215, 23.052], [1.931, 4.139, 23.067], [-2.324, 3.406, 23.72], [-6.487, 5.473, 23.78], [-2.12, 9.02, 23.746], [2.031, 6.931, 23.748], [-0.499, 7.072, 24.607], [-4.657, 9.148, 24.622], [-3.933, 5.355, 24.593], [0.202, 3.288, 24.62], [0.583, 9.228, 25.161], [-3.562, 11.316, 25.195], [-5.049, 3.204, 25.17], [-0.864, 1.115, 25.172]]}}], "notes_on_the_results": {"notes": ["in cell 1 the two interfaces together are rich in the semiconductor's anions, as the search could choose among a face's endings and add atoms; a real contact with fewer to draw on could have another barrier", "at electron barriers under 0.17 eV the Fermi level is inside r²SCAN's own conduction band, whose electrons may hold the barrier up", "the search could add or remove atoms at the chemical potentials given, as if from a reservoir, and the interface energy includes what that gained; had the two crystals been their only source, with pure elements left over or the alloy's proportions shifted, the same cells would give 1.76 J/m², or less if those elements reacted in turn", "along (001) this ordered alloy is a stack of pure planes, and the search tried only three of each face's four endings, so which parent compound's layer meets the contact, and a surplus of up to a plane, may come from that limit or from only a slight preference", "the calculated gap is 0.2 to 0.4 eV narrower than the measured one"]}, "run_times": ["structure search with the learned potential PET-MAD, 2 runs (196 to 199 atoms): 789 to 795 s each on 16 vCPUs (Intel Xeon).", "r²SCAN relaxation of a contact's cell in our DFT code (199 atoms): 233 s on 32 vCPUs (AMD EPYC).", "r²SCAN single point of a contact's cell in our DFT code (199 atoms): 284 s on 60 vCPUs (AMD EPYC).", "r²SCAN single point of the bulk semiconductor in our DFT code (4 atoms): 7 s on 16 vCPUs (Intel Xeon).", "r²SCAN single points of the bulk references in our DFT code, 6 runs (1 to 16 atoms): 3 to 33 s each on 8 vCPUs (AMD EPYC, Intel Xeon).", "r²SCAN single points of the bulk references in our DFT code (2 atoms): 4 s on 16 vCPUs (AMD EPYC)."]}